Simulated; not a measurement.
{"formula": "Li2WO4", "space_group": "R-3", "property": "elastic stiffness", "method": {"name": "r²SCAN, from the stresses under strains of about 1% with the atoms relaxed, at 0 K", "program": "dft", "known_error": "In our tests of r²SCAN on semiconductors and insulators without moments, the bulk modulus was typically 6% from the measured one (167 crystals), and the shear modulus 4%, mostly too high (57)."}, "notes": ["The constants are the independent ones, in Voigt's notation, with x along a and y in the plane of a and b.", "The first three moduli are a polycrystal's, as Hill's means of Reuss's and Voigt's bounds, and they give the sound speeds and the Debye temperature. The hydrostatic bulk modulus is a single crystal's, in the limit of zero pressure. The minimum conductivity is Cahill's estimate of what vibrations alone would carry in the same solid fully disordered, at high temperature, and isn't the crystal's.", "An elastically stable crystal can still have unstable vibrations.", "The values leave out spin–orbit coupling.", "The remaining notes are on the crystal's structure and ground state.", "In a wide-gap oxide of Ti, V, Nb, Ta, Mo or W, the gap in r²SCAN is typically 0 to 15% below the measured edge of absorption, by our tests."], "values": {"bulk_modulus_GPa": 46.7, "shear_modulus_GPa": 18.8, "young_modulus_GPa": 49.7, "poisson_ratio": 0.32, "elastically_stable": true, "elastic_constants_GPa": {"C11": 70.1, "C12": 40.0, "C13": 26.6, "C33": 94.1, "C44": 17.8, "C14": 0.4, "C15": -0.1}, "density_g_per_cm3": 4.6, "hydrostatic_bulk_modulus_GPa": 46.6, "bulk_modulus_bounds_GPa": [46.6, 46.7], "shear_modulus_bounds_GPa": [18.1, 19.5], "universal_anisotropy_index": 0.41, "bulk_over_shear_modulus": 2.48, "young_moduli_along_x_y_z_GPa": [45.7, 45.7, 81.2], "linear_compressibilities_along_x_y_z_per_TPa": [7.55, 7.55, 6.36], "longitudinal_sound_speed_km_per_s": 3.95, "transverse_sound_speed_km_per_s": 2.02, "mean_sound_speed_km_per_s": 2.26, "debye_temperature_K": 283, "minimum_lattice_thermal_conductivity_W_per_m_K": 0.78}, "measured": ["Measured: Debye temperature 205 K (uncertainty 40 K, X-ray diffraction).", "Measured: Debye temperature 172 K (effective value for W atoms, anhydrous, Mössbauer recoil-free fraction).", "Measured: Debye temperature 172 K (effective value at W site, anhydrous, Mössbauer recoil-free fraction)."], "structure": {"cell": {"a": 14.336, "c": 9.553}, "sites": [["Li", "18f", 0.0191, 0.2112, 0.4135], ["Li", "18f", 0.0241, 0.2148, 0.085], ["W", "18f", 0.0202, 0.2157, 0.7493], ["O", "18f", 0.0008, 0.3287, 0.7477], ["O", "18f", 0.0913, 0.2166, 0.9034], ["O", "18f", 0.0884, 0.2143, 0.5942], ["O", "18f", 0.098, 0.2073, 0.2495]], "relaxed_in": "r²SCAN", "starting_structure": "a measured one from the Crystallography Open Database"}, "ground_state": {"method": "r²SCAN", "program": "dft", "energy_above_hull_meV_per_atom": 0, "magnetic_order": "none"}, "run_times": {"this_property": ["r²SCAN relaxation in a fixed cell for the elastic constants, 5 runs (42 atoms, 32 k-points): from 13 s (2 steps) to 44 s (5 steps) on 16 vCPUs (AMD EPYC), summing to 2.9 min."]}}